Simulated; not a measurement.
{"formula": "CsIO3", "space_group": "R3m", "property": "relaxed structure and ground state", "method": {"name": "rev-vdW-DF2", "program": "VASP 6.6.1", "in_general": "The crystal is relaxed with density functional theory in VASP, a plane-wave PAW code, using rev-vdW-DF2, a nonlocal van der Waals functional, with spin. DFT starts from a learned potential's guess (PET-MAD or PET-OMat) where that lies near the starting structure, and from the starting structure too where the guess goes far. A few collinear magnetic orders are tried wherever a moment survives, and the relaxation keeps the starting symmetry unless such an order lowers it. All this is at 0 K, for perfectly ordered crystals, without zero-point energy, spin–orbit coupling or a Hubbard U. VASP gives the energies, forces and stresses, and our own optimiser moves the atoms and the cell, with the stress corrected for the finite cutoff."}, "values": {"volume_Å3_per_atom": 20.04, "density_g_per_cm3": 5.1, "formation_energy_eV_per_atom": -1.077, "band_gap_eV": 2.83, "least_direct_gap_eV": 2.83, "magnetic_order": "none"}, "structure": {"cell": {"a": 6.555, "c": 8.078}, "sites": [["Cs", "3a", 0, 0, 0], ["I", "3a", 0, 0, 0.4813], ["O", "9b", 0.143, 0.857, 0.3752]], "relaxed_in": "rev-vdW-DF2", "starting_structure": "a calculated one from the Open Quantum Materials Database", "before_relaxation": {"space_group": "R3m", "cell": {"a": 6.53, "c": 8.004}, "sites": [["Cs", "3a", 0, 0, 0], ["I", "3a", 0, 0, 0.4803], ["O", "9b", 0.1435, 0.8565, 0.373]]}}, "notes_on_the_results": {"notes": ["Relaxed CsIO₃: space group R3m, 5 atoms in the primitive cell, 20.04 Å³ per atom, 5.10 g/cm³", "Neighbours: Cs has 12 O (3 at 3.20, 6 at 3.31 and 3 at 3.44 Å) [CsO₁₂ cuboctahedron]. I has 3 O at 1.84 Å [IO₃ trigonal pyramid]. O has 1 I at 1.84 Å and 4 Cs (1 at 3.20, 2 at 3.31 and 1 at 3.44 Å).", "Formation energy: −1.077 eV per atom, from bcc Cs (space group Im-3m), solid I₂ (space group Cmce) and O₂ molecules.", "Magnetism: no moments survive from a start with parallel spins.", "Band gap (rev-vdW-DF2): 2.83 eV, direct, at the zone-boundary point k = (0, 0, 1.5). Here k is in the reciprocal axes of the conventional cell."]}, "run_times": {"this_calculation": ["VASP, rev-vdW-DF2 single point, 2 runs (5 atoms): 19 s (54 k-points, spin-polarised, light settings) and 27 s (256 k-points) on 16 vCPUs (Intel Xeon).", "The learned potential PET-OMat, finite-difference Hessian to precondition DFT's relaxation (5 atoms): 7 s on 4 vCPUs (Intel Xeon).", "VASP, rev-vdW-DF2 relaxation (5 atoms, 54 k-points, 4 steps): 56 s on 16 vCPUs (Intel Xeon).", "VASP, rev-vdW-DF2 single point with band energies (5 atoms, 108 k-points, bands at 86 k-points): 43 s on 16 vCPUs (AMD EPYC).", "Together these used 39 vCPU-minutes."]}}